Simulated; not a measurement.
{"formula": "SrFeF5", "space_group": "Immm", "property": "orbital make-up of the electronic states", "method": {"name": "r²SCAN+U (U = 2.5 eV on Fe), with Löwdin's projections of the states", "program": "our DFT code", "known_error": "In our tests on eleven compounds of Cr to Ni, VASP's U, which acts on other orbitals than our DFT code's, gave the d states 1 to 9 points more of the valence edge, in one made the lowest empty state another band's, and moved the d states' centre up by up to 0.4 eV and the anion's p down by up to 0.6 in the five where those were compared, while another choice of orbitals often changes a share by 10 to 60% of itself."}, "notes": ["Our DFT code projects the states on free atoms' orbitals, made orthogonal by Löwdin's method, and our own script averages over energy, so counts and shares are approximate.", "A shell's centre is the mean energy of the middle 80% of its filled states, over all its element's atoms, and its marks are the means around their 10% and 90% points. Its count includes its share of the bonds, so a formally empty shell has one too.", "What a shell has below the lowest energy that is counted, as in the 2s bands of N, O and F, is left out, so its count can be short.", "Energies are from the valence-band top, and states are counted down to −12 eV. A shell may have gaps between its marks, so its centre is a mean and needn't be a level. Weight in a distant band can pull a mark far out, and the centre too.", "The U lowers the filled states of the shell that it acts on and raises the empty ones, so these figures depend on its size.", "The shares of the highest filled and the lowest empty state are means over any states that are degenerate with them. Those within 0.3 eV can differ, since a flatter band nearby can outweigh that state.", "The rest of the states lies in shells that aren't named, such as most elements' outer s, or in no orbital, as between the atoms. Most metals' empty p shells aren't projected on, so their neighbours' counts and shares take in part of that weight.", "The empty d shell of Sr is projected on for the shares, and not for the counts.", "The d shell of Sr is wide enough to take in part of the neighbours' states, so its weight in the filled states can be too high.", "The remaining notes are on the crystal's structure and ground state.", "In our tests on five chlorides and bromides, the gap in r²SCAN with a U was up to 1.5 eV too narrow. We have tested no fluoride, whose gap may be several eV too narrow.", "r²SCAN+U can choose the wrong magnetic order, or give one to a crystal that really has none."], "structure": {"cell": {"a": 3.977, "b": 6.771, "c": 8.512}, "sites": [["Sr", "2a", 0, 0, 0], ["Fe", "2c", 0.5, 0.5, 0], ["F", "2d", 0.5, 0, 0.5], ["F", "4h", 0, 0.2882, 0.5], ["F", "4i", 0, 0, 0.2782]], "relaxed_in": "r²SCAN+U (U = 2.5 eV on Fe)", "starting_structure": "a calculated one from the Open Quantum Materials Database"}, "values": {"filled_shells": {"Fe 3d": {"electrons_per_atom": 5.5, "centre_eV": -5.15, "lower_mark_eV": -6.4, "upper_mark_eV": -1.3}, "F 2p": {"electrons_per_atom": 5.7, "centre_eV": -2.16, "lower_mark_eV": -4.1, "upper_mark_eV": -1.0}}, "shares_within_0.3_eV_of_the_valence_band_top_percent": {"F 2p": 69, "Fe 3d": 27, "Sr 4d": 1, "the rest": 3}, "shares_within_0.3_eV_of_the_conduction_band_bottom_percent": {"Fe 3d": 92, "F 2p": 7}, "shares_of_the_highest_filled_state_percent": {"F 2p": 71, "Fe 3d": 26, "the rest": 3}, "shares_of_the_lowest_empty_state_percent": {"Fe 3d": 94, "F 2p": 5}}, "ground_state": {"method": "r²SCAN+U", "program": "our DFT code", "energy_above_hull_meV_per_atom": 45, "magnetic_order": "antiferromagnetic"}, "notes_on_the_results": {"notes": ["The remaining notes are on the crystal's structure and ground state.", "The crystal's relaxation began in space group C2/m with 7 atoms in the primitive cell, and ended within 0.03 Å of the higher symmetry of space group Immm.", "The crystal lies 45 meV per atom above another structure of this formula, a measured one (COD 1525539) in space group P2_1/c."]}, "run_times": {"this_property": ["Our DFT code, r²SCAN+U single point with density of states, 2 runs (14 atoms, 100 k-points, 968-point k-mesh for the density of states, spin-polarised): 74 s to 1.7 min each on 16 vCPUs (AMD EPYC).", "Of these, the runs added for the analysis of the shells (methods run: r²SCAN+U) used 20 vCPU-minutes.", "Of these, the runs added for the analysis of the band edges (methods run: r²SCAN+U) used 28 vCPU-minutes.", "A calculation may also rest on runs that weren't added for it."]}}